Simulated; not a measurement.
{"formula": "Li2CuPa2S6", "space_group": "C2/m", "property": "relaxed structure and formation energy", "method": {"name": "r²SCAN", "program": "dft", "known_error": "On compounds of Pa to Cm in our tests, with or without rVV10, it missed over 50 measured formation enthalpies by 0.07 to 0.08 eV per atom and 147 volumes by 2.2% on average. Its competing phases and elements may have used any of our builds. Put on one zero, their energies agreed within 0.13 meV per atom in nine of ten, but about one magnetic run in fifty ended in another state."}, "notes": ["A learned potential took the relaxation's first steps, and DFT finished it. No distortion of lower symmetry was looked for, except any that an order of spins or orbitals brings, so the crystal may be unstable against one.", "The values with spin–orbit coupling rest on a further run, with no atom moved and the spins started along c. All the others leave it out. With Pa to Cm we haven't tested the coupling's effect on the formation energy against measurement, and it can differ much between functionals and between programs.", "The hull is built from a list of measured and predicted phases of these elements, in the same method. Most of those were relaxed by a learned potential and then loosely by DFT, which in a few left the potential's cell as it was.", "In our tests the cohesive energies of 22 transition metals missed by 0.4 eV per atom on average, and a compound carries its elements' errors in proportion.", "In our tests the cohesive energies of Th to Cm missed by up to 1 eV per atom.", "A label such as S1 counts that element's sites, in the structure's order.", "The formation energy is relative to bcc Li, fcc Cu, tetragonal Pa and orthorhombic S₈.", "Our list of phases has no other structure of this formula, so none was compared.", "Few compounds of Pa have been made, so a missing competing phase is likelier than usual.", "A partly filled 5f shell has several states in r²SCAN, and a calculation can end in one that is up to 0.1 eV per atom above the lowest, with another gap and another ranking of the magnetic orders.", "The moments on protactinium are the spins alone, without the orbital moment, which opposes the spin and is usually as large or larger. The real moments on protactinium, and their order, may be quite different, or they may vanish.", "Protactinium has no stable isotope, so this crystal is radioactive.", "Its gap is called direct or indirect in the zone of the magnetic cell, which is twice as large as the crystal's primitive cell and folds its bands. r²SCAN puts the filled 5f levels of protactinium too high and the empty ones too low, so the real gap may be much wider than r²SCAN's.", "Its two gaps alone don't show whether spin–orbit coupling has inverted the bands.", "With spin–orbit coupling a gap in r²SCAN is usually too narrow, unless the bands are inverted, so it needn't be nearer the real one than the gap without.", "r²SCAN can choose the wrong magnetic order, or give one to a crystal that really has none."], "caution": "Some of these results are doubtful; see the notes after them.", "values": {"formation_energy_eV_per_atom": -1.506, "energy_above_hull_meV_per_atom": 82, "cohesive_energy_eV_per_atom": 4.92, "band_gap_eV": 0.55, "gap_is_direct": true, "least_direct_gap_eV": 0.55, "density_g_per_cm3": 4.98, "volume_Å3_per_atom": 22.19, "magnetic_order": "antiferromagnetic", "kind_of_order_is_decided_in_this_method": true, "net_moment_μB_per_formula_unit": 0.0, "formation_energy_with_spin_orbit_eV_per_atom": -1.514, "band_gap_with_spin_orbit_eV": 0.37, "dimensions_of_bonding": 3, "is_polar": false, "nearest_neighbours_Å": {"Cu–S": 2.28, "Li–S": 2.62, "Pa–S": 2.63}, "neighbours": {"Li": "6 S (2 at 2.62, 2 at 2.67 and 2 at 2.76 Å) [LiS₆ octahedron, angles 84 to 101°]", "Cu": "6 S (2 at 2.28 and 4 at 2.99 Å, the nearest two 180° apart)", "Pa": "6 S (2 at 2.63, 2 at 2.69 and 2 at 2.73 Å) [PaS₆ octahedron, angles 83 to 104°]", "S1": "1 Cu at 2.28 Å, 2 Pa at 2.73 Å and 2 Li at 2.76 Å", "S2": "2 Li at 2.62 and 2.67 Å, 2 Pa at 2.63 and 2.69 Å and 1 Cu at 2.99 Å"}, "shortest_distances_of_other_pairs_Å": {"Li–Cu": 3.76, "Cu–Pa": 3.78, "Pa–Pa": 3.81, "Li–Pa": 3.84, "Li–Li": 3.92}, "lowest_mixture_of_other_formulas": [{"formula": "Li3PaS4", "space_group": "P2/c", "share_of_atoms": 0.485, "formation_energy_eV_per_atom": -1.694, "structure_is_from": "Alexandria"}, {"formula": "Cu3Pa6S14", "space_group": "P3", "share_of_atoms": 0.348, "formation_energy_eV_per_atom": -1.607, "structure_is_from": "Alexandria"}, {"formula": "CuPaS3", "space_group": "Cmcm", "share_of_atoms": 0.151, "formation_energy_eV_per_atom": -1.36, "structure_is_by_analogy": true}, {"formula": "Cu", "share_of_atoms": 0.015}], "energy_above_that_mixture_meV_per_atom": 82}, "structure": {"cell": {"a": 6.522, "b": 12.21, "c": 6.413, "beta": 107.08}, "sites": [["Li", "4g", 0, 0.1608, 0], ["Cu", "2c", 0, 0, 0.5], ["Pa", "4h", 0, 0.3442, 0.5], ["S", "4i", 0.2192, 0, 0.2801], ["S", "8j", 0.2477, 0.1884, 0.7482]], "relaxed_in": "r²SCAN", "before_relaxation": {"source": "a calculated one from the Alexandria database", "space_group": "C2/m", "cell": {"a": 6.507, "b": 12.395, "c": 6.42, "beta": 107.07}, "sites": [["Li", "4g", 0, 0.1621, 0], ["Cu", "2c", 0, 0, 0.5], ["Pa", "4h", 0, 0.3421, 0.5], ["S", "4i", 0.2225, 0, 0.2843], ["S", "8j", 0.2484, 0.1905, 0.7492]]}}, "notes_on_the_results": {"notes": ["Through its 6 S, Li shares edges with 3 Li, 2 Cu and 4 Pa, and corners with 2 Cu and 4 Pa. Through its 6 S, Cu shares edges with 4 Li and 6 Pa, and corners with 4 Li. Through its 6 S, Pa shares edges with 4 Li, 3 Cu and 3 Pa, and corners with 4 Li.", "Against the structure on which the magnetic orders were first compared, the lowest one's relaxation strains the crystal by up to 2.0% and shifts atoms by up to 0.09 Å."]}, "run_times": {"relaxation_and_ground_state": ["The learned potential PET-MAD, first guess at the structure, which DFT may not use (11 atoms): 14 s on 4 vCPUs (AMD EPYC).", "r²SCAN single point, 2 runs (11 atoms): 16 s (135 k-points, light settings) and 28 s (36 k-points, spin-polarised) on 4 vCPUs (Intel Xeon).", "r²SCAN single point, 18 runs (spin-polarised): from 7 s (11 atoms, 160 k-points, light settings) to 40 s (22 atoms, 80 k-points, light settings) on 16 vCPUs, summing to 6.8 min.", "r²SCAN relaxation, 2 runs (spin-polarised): 29 s (22 atoms, 40 k-points, 8 steps) and 34 s (11 atoms, 192 k-points, 7 steps) on 16 vCPUs.", "r²SCAN single point with band energies, 3 runs (22 atoms, spin-polarised): from 23 s (24 k-points, bands at 11 k-points) to 42 s (90 k-points, bands at 97 k-points) on 16 vCPUs, summing to 93 s.", "r²SCAN+SOC single point with band energies, 2 runs (22 atoms, 24 k-points): 58 s (with a search for the band edges over many further k-points) and 60 s (bands at 11 k-points) on 16 vCPUs (Intel Xeon).", "Together these used 3.1 vCPU-hours."]}}